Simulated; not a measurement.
{"formula": "CaLaMgAg", "space_group": "F-43m", "property": "relaxed structure and formation energy", "method": {"name": "r²SCAN", "program": "dft", "known_error": "On alloys and other crystals with few anions or none in our tests, it missed measured formation enthalpies by 0.05 eV per atom and volumes by 1.5% on average. Its competing phases and elements may have used any of our builds. Put on one zero, their energies agreed within 0.13 meV per atom in nine of ten, but about one magnetic run in fifty ended in another state."}, "notes": ["A learned potential took the relaxation's first steps, and DFT finished it. No distortion of lower symmetry was looked for, except any that an order of spins or orbitals brings, so the crystal may be unstable against one.", "The hull is built from a list of measured and predicted phases of these elements, in the same method. Most of those were relaxed by a learned potential and then loosely by DFT, which in a few left the potential's cell as it was.", "In our tests the cohesive energies of 22 transition metals missed by 0.4 eV per atom on average, and a compound carries its elements' errors in proportion.", "The states at the Fermi level are averaged over about 0.1 eV.", "Our list of phases has no other structure of this formula, so none was compared."], "values": {"formation_energy_eV_per_atom": -0.162, "energy_above_hull_meV_per_atom": 59, "cohesive_energy_eV_per_atom": 2.81, "band_gap_eV": 0.0, "states_at_fermi_level_per_eV_per_atom": 0.64, "unenhanced_sommerfeld_coefficient_mJ_per_K2_per_mol_of_atoms": 1.5, "density_g_per_cm3": 4.52, "volume_Å3_per_atom": 28.56, "magnetic_order": "none", "dimensions_of_bonding": 3, "is_polar": false, "nearest_neighbours_Å": {"Ca–Ag": 3.34, "La–Mg": 3.34}, "neighbours": {"Ca": "4 Ag at 3.34 Å, 4 Mg at 3.34 Å and 6 La at 3.85 Å", "La": "4 Mg at 3.34 Å, 4 Ag at 3.34 Å and 6 Ca at 3.85 Å", "Mg": "4 La at 3.34 Å and 4 Ca at 3.34 Å", "Ag": "4 Ca at 3.34 Å and 4 La at 3.34 Å"}, "shortest_distances_of_other_pairs_Å": {"Mg–Ag": 3.85}, "lowest_mixture_of_other_formulas": [{"formula": "Ca5Ag3", "space_group": "I4/mcm", "share_of_atoms": 0.4, "formation_energy_eV_per_atom": -0.257, "structure_is_from": "the Materials Project"}, {"formula": "LaMg", "space_group": "Pm-3m", "share_of_atoms": 0.3, "formation_energy_eV_per_atom": -0.125, "structure_is_from": "the Materials Project"}, {"formula": "LaMgAg", "space_group": "P-62m", "share_of_atoms": 0.3, "formation_energy_eV_per_atom": -0.268, "structure_is_from": "the Materials Project"}], "energy_above_that_mixture_meV_per_atom": 59}, "structure": {"cell": {"a": 7.703}, "sites": [["Ca", "4a", 0, 0, 0], ["La", "4b", 0.5, 0.5, 0.5], ["Mg", "4c", 0.25, 0.25, 0.25], ["Ag", "4d", 0.75, 0.75, 0.75]], "relaxed_in": "r²SCAN", "before_relaxation": {"source": "a calculated one from the Alexandria database", "space_group": "F-43m", "cell": {"a": 7.711}, "sites": [["Ca", "4a", 0, 0, 0], ["La", "4b", 0.5, 0.5, 0.5], ["Mg", "4c", 0.25, 0.25, 0.25], ["Ag", "4d", 0.75, 0.75, 0.75]]}}, "notes_on_the_results": {"notes": ["The formation energy is relative to fcc Ca, double hcp La, hcp Mg and fcc Ag.", "No lower state came from starting with parallel or opposed spins."]}, "run_times": {"relaxation_and_ground_state": ["The learned potential PET-MAD, first guess at the structure, which DFT may not use (4 atoms): 14 s on 4 vCPUs (AMD EPYC).", "r²SCAN single point, 9 runs: from 5 s (4 atoms, 432 k-points, light settings) to 58 s (8 atoms, 256 k-points, spin-polarised, light settings) on 4 vCPUs (Intel Xeon), summing to 2.8 min.", "r²SCAN relaxation, 2 runs (4 atoms, 4 steps): 10 s (7×7×7 k-mesh) and 22 s (12×12×12 k-mesh) on 4 vCPUs (Intel Xeon).", "r²SCAN single point with band energies (4 atoms, 7×7×7 k-mesh, bands at 72 k-points): 22 s on 4 vCPUs (Intel Xeon).", "Together these used 16 vCPU-minutes."]}}